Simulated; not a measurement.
{"fragment": "AlH(CH3)", "formula": "AlCH4", "covered_by": "Me-amd*, 4 in the cell, or 2.2 a nm²", "abbreviations": {"Me-amd": "N,N'-dimethylacetamidinate, C4H9N2"}, "face": "θ-CuAl₂(001)", "about": "Part of a network of reactions for the thermal atomic layer deposition of CuAl2 on itself. The slab was cut from the crystal at rev-vdW-DF2's lattice (a = 6.044, c = 4.870 Å), and is 7.1 Å thick, with its lowest 55% of atoms held and Al outermost. In rev-vdW-DF2 it had the lowest surface energy of 29 endings of 9 low-index faces that aren't polar, each in its smallest cell, at chemical potentials midway between those of the film's equilibria with its two neighbouring solids. In rev-vdW-DF2's tests of this slab with Cl, CO and an adatom, a finer k-mesh than the energies' moved an energy of adsorption by up to 0.07 eV (5.8%), a wider cell (where the site was the same) by 0.02 eV (1.8%), and more held layers by 0.10 eV (8.0%), where the percentages are of those energies' mean size. The film is taken to be this form of the crystal, though it may grow in another, or be amorphous.", "method": "Plane-wave PAW DFT in our DFT code. rev-vdW-DF2 made the structures and vibrations, from starts that learned potentials proposed, and r²SCAN+rVV10, optB88-vdW and RPBE are single points on those structures. optB88-vdW is close kin to rev-vdW-DF2, so their agreement shows little. RPBE has no dispersion, so it binds large fragments too weakly, to the slab and to each other. A star marks what is adsorbed. Energies are electronic, with no zero-point energy unless they say so. PET-MAD ran with D3 dispersion. The slab is Al80Cu30, with its lowest 60 atoms held, in a cell of 1.83 nm² by 25 Å, with a dipole correction. Its k-mesh is 2×2 shifted for structures and 3×3 for energies, which are extrapolated from a Gaussian smearing of 0.2 eV. Each energy had a search for lower electronic states. rev-vdW-DF2's also tested for a magnet, and the other methods have spin only where it found one. In a bond or a structure the slab's atoms are marked (s) and the layer's (l), and z is from the slab's highest atom under the layer alone. Atoms count as bonded within 1.22 times the sum of their covalent radii plus 0.1 Å, and hollows of different stacking aren't told apart. Wavenumbers are with the slab held still, so by the reduced mass the stretch of a bond to one of its atoms is too low, by up to about half where that atom is much the lighter. The layer is held still too, so the stretch of a heavy atom's bond to one of its light atoms can be several times too low. The layer's copies are spectators, and whatever the equation names is added to them. Every structure has that same count, which stay whole on the slab but are arranged anew, and its energy is taken against the layer alone, as its own search arranged it, which needn't be the lowest way. What is added can squeeze the spectators into the rest of a small cell, which can cost more than on a wide face at this coverage. Only a metal atom that is added, bare or in a complex, may bond to spectators, and not if one of its ligands is their like. Any other bond to one counts as another species, and so as another step. Whether such a layer would form, or last at a process's temperature, isn't tested here.", "the_layer_alone_in_rev-vdW-DF2": {"copies_by_their_bonds": {"N to 1 Al (×2)": 4}}, "known_errors": ["Against 9 binding energies of H, O and small molecules on Ru, Rh and Ir, derived from measurements, the mean absolute error was 0.33 eV (29% of the mean size) in rev-vdW-DF2, 0.49 (43%) in r²SCAN+rVV10, 0.33 (29%) in optB88-vdW and 0.29 (25%) in RPBE. In rev-vdW-DF2, all of them were too strong. RPBE's error is mostly that of NH₃ and two alkanes, which it binds too weakly or not at all. In rev-vdW-DF2, 7 differences between them of over 0.2 eV (0.61 on average) were 25% off, and 100% had the right sign. So rev-vdW-DF2 missed our pass mark (0.2 eV and 25%, with differences under 50% off and 85% right in sign). Trends between faces are barely tested. No measured case had a halogen, a precursor or a large ligand, or was on Mo or a compound.", "In all 26 whole reactions that were checked against tabulated enthalpies (of metal halides, carbonyls and RuO₄), all four methods put the way from the gaseous precursor to the film too far uphill, by a mean 1.6 to 1.9 eV a molecule (47% to 57% of the mean size). Their spread doesn't show this error, and how it's shared among the steps is unknown.", "That check is of clean faces. Among spectators only two values were checked, water's binding among O on Ru and CO's barrier to burning among O on Rh (with 0.44 of a layer, against the measured 0.5), and the mean absolute error was 0.18 eV (20% of the mean size) in rev-vdW-DF2, 0.33 (37%) in r²SCAN+rVV10, 0.18 (21%) in optB88-vdW and 0.27 (30%) in RPBE. These are too few for a pass.", "A lower arrangement may exist. A fragment that is no step's reactant has seldom had such a start.", "Of 161 random states and tops on covered faces, a search twice as long from another seed found one lower by over 0.1 eV for 29 (18%), by 1.12 eV at most, and only a higher one for 25. It found one for 1 of the 2 that had none.", "In 14 random cases with no spin in the narrower cells, VASP's r²SCAN+rVV10 gave the saddles' heights over their two ends within 0.008 eV of this program's on average (1.0% of their mean size), and 0.04 eV at worst."], "search": "The learned potential PET-MAD relaxed 66 starts, and then 32 changes to the lowest. Another learned potential relaxed the lowest again. DFT relaxed 4 of the proposed structures.", "reaction": "Al(solid) + CH4(g) → AlH(CH3)*", "its_energy_eV": {"covered": {"rev-vdW-DF2": -0.17, "r²SCAN+rVV10": -0.1, "optB88-vdW": -0.44, "RPBE": 0.45, "range": "0.89 eV, 307% of their mean size (0.34 eV without RPBE)", "signs": "differ, but only by RPBE's"}, "clean": {"rev-vdW-DF2": 0.0, "r²SCAN+rVV10": 0.04, "optB88-vdW": -0.22, "RPBE": 0.23}}, "rise_from_the_clean_face_eV": {"rev-vdW-DF2": -0.17, "r²SCAN+rVV10": -0.14, "optB88-vdW": -0.22, "RPBE": 0.22, "range": "0.44 eV, 235% of their mean size (0.08 eV without RPBE)", "signs": "differ, but only by RPBE's"}, "in_rev-vdW-DF2": {"bonded": "Al to 3 Al; H to 1 Al", "bonded_on_the_clean_face": "Al to 3 Al; H to 1 Al", "bonds_to_the_slab_Å": {"Al1–Al(s)": [2.59, 2.6, 3.0], "H6–Al(s)": [1.76]}, "own_bonds_Å": {"Al1–C2": 2.0, "C2–H3": 1.1, "C2–H4": 1.1, "C2–H5": 1.1, "Al1–H6": 1.76}, "bader_charge_e": -0.04, "bader_charges_e": {"Al1": 1.54, "C2": -0.67, "H3": -0.02, "H4": -0.02, "H5": -0.03, "H6": -0.83}, "work_function_eV": {"the_layer_alone": 2.29, "with_it": 2.48}, "wavenumbers_cm-1": "93 119 131 172 203 209 506 581 616 622 1042 1144 1387 1403 1413 2916 2986 2997", "to_the_nearest_spectators_Å": ["Al1–H(l) 3.49", "Al1–N(l) 3.56", "Al1–C(l) 4.17"], "structure_Å": "Al1 0.00 0.00 1.73; C2 -0.04 0.17 3.73; H3 -0.33 1.19 4.03; H4 -0.80 -0.52 4.14; H5 0.92 -0.06 4.20; H6 -0.52 -1.67 1.50; Al(s) -1.51 1.13 -0.04; Al(s) 1.89 -0.03 -0.05; Al(s) -0.75 -2.20 -0.16; H(l) -3.31 -1.10 1.94; N(l) 1.10 3.38 1.82; C(l) 2.40 -3.34 2.45"}, "notes": ["Some of the clean face's values are from a cell of another width."], "run_times": ["a search for a fragment's layers with the learned potential PET-MAD (230 atoms): 6,052 s on 16 vCPUs (AMD EPYC).", "anneals by molecular dynamics, and relaxations with a learned potential, and not DFT (170 atoms): 183 s on one shared H100.", "relaxations with a learned potential, and not DFT, 2 runs (170 to 176 atoms): 3 s each on one shared H100.", "rev-vdW-DF2 relaxation of a slab in our DFT code, 9 runs (170 to 176 atoms): 157 to 927 s each on 16 vCPUs (AMD EPYC, Intel Xeon).", "rev-vdW-DF2 single point on a slab in our DFT code, with a search for lower electronic states, 5 runs (170 to 176 atoms): 59 to 435 s each on 16 vCPUs (AMD EPYC, Intel Xeon).", "a search for a fragment's poses with the learned potential PET-MAD (116 atoms): 326 s on 16 vCPUs (AMD EPYC).", "a search for a fragment's poses among spectators with the learned potential PET-MAD (176 atoms): 965 s on 16 vCPUs (AMD EPYC).", "r²SCAN+rVV10 single point on a slab in our DFT code, with a search for lower electronic states, 2 runs (170 to 176 atoms): 203 to 474 s each on 16 vCPUs (AMD EPYC, Intel Xeon).", "optB88-vdW single point on a slab in our DFT code, with a search for lower electronic states, 2 runs (170 to 176 atoms): 77 to 120 s each on 16 vCPUs (AMD EPYC, Intel Xeon).", "RPBE single point on a slab in our DFT code, with a search for lower electronic states, 2 runs (170 to 176 atoms): 93 to 101 s each on 16 vCPUs (Intel Xeon).", "rev-vdW-DF2 force constants of an adsorbate by finite differences in our DFT code (176 atoms): 662 s on 16 vCPUs (AMD EPYC)."]}